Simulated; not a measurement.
{"material": "amorphous SiO₂/largely crystalline HfO₂ with an oxide layer of 75% Mg and 25% Sc", "family": "dipole layers between amorphous silica and largely crystalline hafnia", "design": {"dopant": "Mg", "codopant": "Sc", "share": 25}, "added_cations_1e14_per_cm2": {"Mg": 5.44, "Sc": 1.81}, "method": "Learned potentials made this structure. NEP89 quenched the two films, and PET-MAD relaxed them, and then, with every mass set to 25 u, melted the middle of the stack at 5000 K, held it at 3200 K for 4.5 ps, cooled it to 1400 K in 9 ps and then to 100 K, and relaxed it. r²SCAN at 500 eV (PAW, Γ point, dipole correction) then relaxed it for up to 12 steps, towards 0.12 eV/Å. Atoms tagged 0 stayed where the potentials put them, and those tagged 2 moved as one body. The undoped stacks' and crystalline oxides' values were calculated beforehand in the DFT code, with the same PAW files. A threshold shift is the vacuum step of a blank, which is the same stack with a layer of HfO₂, less this stack's.", "check_against_measurements": "This method missed its check: for six elements, differences between mean shifts were 0.32 V off, where 0.25 was allowed and predicting no change gives 0.44. That supports a large change's direction, and not its size. The other quantities are unchecked. Measured with Sc alone, in other stacks: −0.05 V for a whole film of its oxide, with fixed charge taken out (Adachi et al., ECS Transactions 11(4), 157, 2007).", "limits": "There is no silicon channel, gate metal or fixed charge, and the layer was put at the interface by hand. The potentials have no explicit long-range electrostatics. PET-MAD's energies favour large dipoles more than r²SCAN's do, so it probably exaggerates differences between layers. The slab's free faces can set its gap. The melt's height is fixed by an assumed volume for each oxide, which the added thickness mostly repeats.", "note": "This is one small glass. Its step scatters from glass to glass by 0.6 to 1.2 V, depending on the layer, so only the mean of many is a prediction. A state's shares are as the DFT code divides it among the atoms, and another division would give other shares.", "zero_of_the_shifts": "The blank only adds HfO₂ to HfO₂, which should shift nothing, yet its vacuum step lies 0.26 ± 0.05 V from that of the stack with no layer, for an unknown cause. So the zero of these shifts is unsure by about that much, and those from the blank were mostly more negative than the measured ones.", "threshold_shift_of_all_cells_V": {"mean": -0.385, "standard_error": 0.079, "cells": 128, "mean_from_the_stack_with_no_layer": -0.121}, "r2SCAN": {"vacuum_step_hafnia_less_silica_eV": -0.909, "slab_gap_eV": 4.454, "highest_filled_state_shares": {"O": 0.95, "Si": 0.01, "Hf": 0.03, "Mg": 0.0, "Sc": 0.0}, "lowest_empty_state_shares": {"O": 0.39, "Si": 0.0, "Hf": 0.61, "Mg": 0.0, "Sc": 0.0}, "threshold_shift_V": -0.997, "largest_force_left_eV_per_angstrom": 0.375, "dopants": {"Mg": {"effective_coordination_number": 4.34, "oxygen_bond_angstrom": 2.035, "share_of_its_oxygens_on_Si": 0.54, "share_of_its_oxygens_on_Hf": 0.62}, "Sc": {"effective_coordination_number": 4.81, "oxygen_bond_angstrom": 2.054, "share_of_its_oxygens_on_Si": 0.7, "share_of_its_oxygens_on_Hf": 0.4}}, "Si_O_Si_bridges": 35, "oxygens_on_one_Si": 25, "O_O_bonds": 0}, "structure_from_the_learned_potentials": {"cell_angstrom": [10.5, 10.5, 28.0], "elements": "O O O O O Si O Si O O O O Si O Si O Si O Si O O O O Si O Si Si Si O Si O O O Si O Si Si O Si Si O O Si O O Si O Si O O O O O O O Si Si O O O O Si O O O O O O Si O O Si O Hf O O O O Hf Hf O O Hf O O Hf O O Hf O Hf O O O O O Hf O Hf O O O O O O O Hf O O O Hf Hf Hf O O Hf O Hf Hf O O O Hf Hf Hf O O O O O O Hf Hf Hf O O Hf O O O O O O Hf O O Mg O Sc Sc O Mg O Mg O O Mg Mg Mg O O", "tags": "00010111010101100110000000010110111000000010110111001100010111111011110112222121121122112121222212112222122121122112121222111122211211121111121211111111111111111", "positions_angstrom": [[1.98, 3.914, 7.858], [7.871, 2.614, 7.976], [5.545, 5.747, 6.48], [5.316, 8.463, 10.458], [4.013, 0.08, 5.9], [0.676, 0.837, 14.58], [0.418, 1.294, 13.048], [8.932, 4.302, 11.854], [9.98, 6.447, 5.098], [1.554, 9.933, 14.612], [4.756, 4.007, 8.248], [3.83, 1.713, 10.396], [0.583, 4.335, 8.588], [7.384, 9.725, 9.388], [1.092, 9.022, 10.419], [0.914, 9.46, 8.838], [7.845, 2.907, 6.361], [8.767, 1.236, 10.213], [2.623, 0.823, 9.789], [8.814, 4.104, 5.84], [8.344, 1.584, 5.526], [6.611, 7.559, 8.157], [1.002, 4.284, 5.444], [5.262, 9.753, 6.516], [1.362, 9.98, 6.324], [8.335, 0.04, 6.048], [10.143, 5.045, 5.939], [0.97, 2.277, 11.904], [5.351, 8.254, 5.893], [5.462, 6.598, 17.982], [10.456, 3.566, 11.889], [2.798, 0.661, 8.152], [3.58, 6.374, 8.824], [7.745, 0.061, 10.751], [4.97, 3.135, 12.477], [9.176, 7.733, 5.737], [5.084, 4.227, 6.678], [10.095, 8.07, 7.033], [2.203, 3.553, 6.27], [0.196, 9.522, 7.389], [6.27, 3.27, 6.11], [4.989, 9.603, 8.103], [3.79, 2.952, 11.486], [9.394, 0.018, 7.303], [6.424, 0.792, 11.355], [3.65, 4.849, 9.072], [2.123, 1.965, 5.965], [9.32, 5.678, 17.011], [2.419, 2.834, 12.398], [9.373, 5.876, 11.908], [6.756, 10.362, 6.387], [8.835, 9.25, 5.119], [10.348, 9.32, 11.296], [7.871, 9.448, 11.967], [10.26, 2.956, 8.76], [2.582, 0.539, 6.552], [6.294, 7.138, 6.61], [2.613, 9.825, 10.499], [7.734, 7.048, 5.929], [1.68, 7.529, 10.71], [8.33, 3.804, 10.384], [2.02, 7.077, 13.986], [3.551, 4.289, 10.544], [8.819, 4.968, 18.449], [5.413, 3.586, 15.275], [10.331, 5.324, 7.541], [1.278, 1.543, 10.461], [1.058, 5.029, 9.9], [8.773, 2.618, 9.34], [5.692, 9.493, 14.124], [3.7, 4.014, 5.862], [6.093, 8.818, 9.072], [5.382, 9.981, 18.749], [1.882, 7.35, 21.374], [5.38, 0.667, 22.902], [0.132, 0.98, 21.075], [5.379, 3.474, 22.84], [3.139, 4.403, 16.766], [8.883, 2.1, 21.369], [3.648, 2.847, 15.266], [7.162, 10.29, 16.799], [1.88, 0.667, 22.897], [3.628, 3.527, 18.634], [8.815, 7.619, 19.327], [5.383, 8.727, 22.848], [5.383, 7.351, 21.378], [1.792, 7.509, 18.933], [3.758, 1.952, 17.176], [3.633, 10.016, 22.473], [1.997, 4.786, 19.016], [0.134, 10.018, 22.471], [3.979, 7.04, 17.414], [3.631, 0.982, 21.082], [8.882, 5.915, 22.899], [5.377, 5.914, 22.901], [7.136, 8.759, 20.897], [10.446, 8.701, 18.784], [0.132, 6.234, 21.08], [3.712, 9.692, 14.837], [9.743, 0.305, 15.199], [1.88, 5.914, 22.895], [3.631, 6.234, 21.079], [1.878, 3.474, 22.834], [7.131, 6.235, 21.086], [3.973, 1.082, 14.464], [3.625, 3.504, 20.884], [0.129, 4.763, 22.464], [5.43, 2.492, 19.191], [0.131, 8.754, 20.893], [0.102, 1.949, 17.581], [7.203, 3.669, 18.775], [3.628, 4.764, 22.466], [5.38, 2.1, 21.373], [2.065, 10.118, 19.087], [8.896, 10.048, 18.728], [7.133, 10.017, 22.478], [1.583, 1.863, 15.46], [1.88, 2.099, 21.366], [1.83, 0.848, 17.53], [1.885, 8.725, 22.843], [8.88, 3.476, 22.838], [0.127, 3.505, 20.881], [7.492, 10.166, 14.841], [3.639, 8.915, 18.7], [0.179, 3.568, 18.736], [5.541, 5.007, 18.341], [7.13, 3.508, 20.887], [7.132, 0.985, 21.088], [8.883, 8.726, 22.851], [7.944, 3.781, 13.007], [7.312, 1.549, 14.318], [7.13, 4.765, 22.47], [7.191, 8.91, 18.66], [10.488, 8.611, 15.385], [8.843, 2.5, 19.298], [8.886, 0.668, 22.899], [2.095, 6.044, 17.387], [7.291, 2.518, 17.146], [2.005, 2.3, 19.134], [0.527, 7.654, 13.542], [8.384, 5.078, 15.872], [3.64, 8.758, 20.892], [0.319, 4.932, 17.083], [8.883, 7.353, 21.379], [6.727, 7.359, 17.34], [0.57, 9.64, 17.095], [9.311, 8.199, 12.52], [5.354, 7.516, 19.348], [7.351, 3.47, 15.141], [0.912, 5.85, 11.664], [1.726, 7.123, 15.632], [5.861, 9.467, 12.139], [3.273, 8.065, 13.707], [8.806, 1.122, 17.559], [9.821, 7.28, 16.965], [2.14, 5.664, 13.243], [3.5, 7.86, 10.06], [5.66, 1.119, 17.634], [6.643, 2.279, 12.579], [3.394, 9.788, 16.812], [8.719, 8.564, 14.474]]}, "structure_after_r2SCAN": {"cell_angstrom": [10.5, 10.5, 28.0], "elements": "O O O O O Si O Si O O O O Si O Si O Si O Si O O O O Si O Si Si Si O Si O O O Si O Si Si O Si Si O O Si O O Si O Si O O O O O O O Si Si O O O O Si O O O O O O Si O O Si O Hf O O O O Hf Hf O O Hf O O Hf O O Hf O Hf O O O O O Hf O Hf O O O O O O O Hf O O O Hf Hf Hf O O Hf O Hf Hf O O O Hf Hf Hf O O O O O O Hf Hf Hf O O Hf O O O O O O Hf O O Mg O Sc Sc O Mg O Mg O O Mg Mg Mg O O", "tags": "00010111010101100110000000010110111000000010110111001100010111111011110112222121121122112121222212112222122121122112121222111122211211121111121211111111111111111", "positions_angstrom": [[1.98, 3.914, 7.858], [7.871, 2.614, 7.976], [5.545, 5.747, 6.48], [5.387, 8.427, 10.462], [4.013, 0.08, 5.9], [1.056, 0.694, 14.272], [0.462, 1.245, 12.886], [8.863, 4.352, 11.703], [9.98, 6.447, 5.098], [1.907, 9.788, 14.078], [4.756, 4.007, 8.248], [3.783, 1.686, 10.426], [0.583, 4.335, 8.588], [7.373, 9.746, 9.411], [1.131, 8.957, 10.378], [0.914, 9.46, 8.838], [7.845, 2.907, 6.361], [8.734, 1.315, 10.241], [2.597, 0.779, 9.771], [8.814, 4.104, 5.84], [8.344, 1.584, 5.526], [6.611, 7.559, 8.157], [1.002, 4.284, 5.444], [5.262, 9.753, 6.516], [1.362, 9.98, 6.324], [8.335, 0.04, 6.048], [10.143, 5.045, 5.939], [0.869, 2.276, 11.734], [5.351, 8.254, 5.893], [6.141, 6.42, 17.495], [10.332, 3.537, 11.79], [2.798, 0.661, 8.152], [3.743, 6.449, 9.049], [7.726, 0.119, 10.754], [4.73, 2.984, 12.676], [9.176, 7.733, 5.737], [5.084, 4.227, 6.678], [10.095, 8.07, 7.033], [2.203, 3.553, 6.27], [0.196, 9.522, 7.389], [6.27, 3.27, 6.11], [4.989, 9.603, 8.103], [3.69, 2.929, 11.477], [9.394, 0.018, 7.303], [6.377, 0.796, 11.357], [3.8, 4.92, 9.162], [2.123, 1.965, 5.965], [10.017, 5.45, 16.509], [2.26, 2.934, 12.231], [9.36, 5.909, 11.814], [6.756, 10.362, 6.387], [8.835, 9.25, 5.119], [10.384, 9.239, 11.263], [7.931, 9.507, 11.986], [10.26, 2.956, 8.76], [2.582, 0.539, 6.552], [6.294, 7.138, 6.61], [2.601, 9.812, 10.531], [7.734, 7.048, 5.929], [1.669, 7.45, 10.631], [8.304, 3.94, 10.214], [2.544, 7.015, 13.491], [3.8, 4.288, 10.598], [9.503, 4.784, 17.952], [6.008, 3.125, 14.89], [10.331, 5.324, 7.541], [1.228, 1.524, 10.329], [1.146, 4.954, 9.907], [8.765, 2.658, 9.313], [6.015, 9.159, 14.001], [3.7, 4.014, 5.862], [6.085, 8.819, 9.06], [6.006, 9.797, 18.328], [2.563, 7.184, 20.906], [6.06, 0.501, 22.433], [0.812, 0.814, 20.607], [6.059, 3.308, 22.371], [3.784, 4.23, 16.219], [9.563, 1.934, 20.901], [4.152, 2.66, 14.759], [7.706, 10.089, 16.395], [2.56, 0.501, 22.428], [4.3, 3.346, 18.136], [9.495, 7.445, 18.849], [6.064, 8.561, 22.38], [6.064, 7.185, 20.91], [2.465, 7.327, 18.449], [4.331, 1.753, 16.759], [4.313, 9.85, 22.005], [2.719, 4.648, 18.498], [0.814, 9.852, 22.003], [4.652, 6.853, 16.946], [4.312, 0.816, 20.613], [9.563, 5.749, 22.431], [6.058, 5.748, 22.433], [7.816, 8.593, 20.428], [11.125, 8.539, 18.343], [0.812, 6.068, 20.611], [4.041, 9.458, 14.469], [10.203, 0.135, 15.038], [2.561, 5.748, 22.426], [4.312, 6.068, 20.611], [2.559, 3.308, 22.366], [7.812, 6.069, 20.618], [4.441, 0.776, 14.036], [4.306, 3.338, 20.416], [0.81, 4.597, 21.996], [6.104, 2.326, 18.712], [0.812, 8.588, 20.425], [0.748, 1.772, 17.156], [7.89, 3.475, 18.336], [4.308, 4.598, 21.997], [6.061, 1.934, 20.904], [2.693, 9.931, 18.698], [9.552, 9.861, 18.217], [7.814, 9.851, 22.009], [2.12, 1.643, 15.045], [2.561, 1.933, 20.897], [2.483, 0.674, 17.16], [2.566, 8.559, 22.375], [9.561, 3.31, 22.37], [0.807, 3.339, 20.412], [7.866, 9.928, 14.413], [4.275, 8.722, 18.269], [0.839, 3.382, 18.275], [6.23, 4.823, 17.823], [7.81, 3.342, 20.418], [7.812, 0.819, 20.62], [9.564, 8.56, 22.383], [7.839, 3.786, 12.788], [7.831, 1.33, 13.971], [7.81, 4.599, 22.002], [7.839, 8.742, 18.185], [10.969, 8.472, 14.992], [9.532, 2.362, 18.857], [9.567, 0.502, 22.43], [2.765, 5.878, 16.883], [7.996, 2.308, 16.728], [2.651, 2.158, 18.704], [0.924, 7.368, 13.27], [9.09, 4.839, 15.373], [4.321, 8.592, 20.423], [1.018, 4.721, 16.567], [9.564, 7.187, 20.911], [7.408, 7.182, 16.858], [1.244, 9.445, 16.653], [9.323, 7.99, 12.246], [6.039, 7.318, 18.872], [7.951, 3.225, 14.829], [0.965, 5.78, 11.645], [2.593, 7.209, 15.128], [5.884, 9.418, 12.054], [3.648, 8.062, 12.844], [9.486, 0.85, 16.933], [10.541, 7.04, 16.475], [2.634, 5.594, 12.787], [3.602, 7.713, 10.601], [6.268, 0.926, 17.176], [6.529, 2.192, 12.723], [3.95, 9.633, 16.427], [9.153, 8.38, 14.19]]}, "run_times": ["melt and quench of 2 cells with the learned potential PET-MAD, 64 runs (161 atoms): 1,972 to 5,791 s each on 4 vCPUs (AMD EPYC, Intel Xeon).", "r²SCAN relaxation, 128 runs (161 atoms): 85 to 767 s each on 16 vCPUs (AMD EPYC, Intel Xeon).", "HSE06 single point, 4 runs (161 atoms): 411 to 1,130 s each on 16 vCPUs (AMD EPYC, Intel Xeon)."]}